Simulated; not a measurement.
{"material": "amorphous Y₀.₈Zr₀.₂O₁.₁₆N₀.₂₉ on 4H-SiC", "family": "amorphous insulators on GaN and silicon carbide", "design": {"channel": "4H-SiC", "host": "Y", "guest": "Zr", "share": 0.2, "nitrogen": 0.2}, "what": "one periodic stack of partly crystallised Y₀.₈Zr₀.₂O₁.₁₆N₀.₂₉ and 4H-SiC(0001), with two interfaces", "formula": "Y32Zr8C120H24N14O55Si120", "method": "Quenched from the melt with the learned potential PET-MAD, and partly relaxed in r²SCAN with the channel's inner planes held. The barriers use this stack's line-up, HSE06 edges for the channel, and dielectric-dependent PBE0 edges for the vibrating glass. The channel is two mirrored halves, whose backs are capped with hydrogen and face each other across a gap.", "check_against_measurements": {"summary": "Barriers for holes were compared with 18 photoemission values from three groups, mostly of simple oxides on GaN. A change of insulator within one group's values was 0.63 eV off, against 1.03 eV for predicting no change, but among the metal oxides alone it was hardly better than predicting no change. Barriers for electrons failed the same check (1.6 eV off, no better than no change), and oxynitrides, the interface's own dipole and the other properties are unchecked.", "properties": {"barrier for holes": {"bar": "missed, with an error in a change of 0.63 eV, where 0.5 was allowed and predicting no change gives 1.03", "least_change_taken_as_resolved": "0.65 eV"}}, "failed": {"barrier for electrons": "an error in a change of 1.63 eV, against a bar of 0.50 and 1.60 for predicting no change"}}, "known_limit": "Against 12 measured cases on GaN and SiC, ten of this method's conduction edges were within about 0.8 eV, as often high as low. MgO's was about 3 eV too low, and that of an oxide of Al and Ti 1.5 eV too high. So a change in the barrier for electrons between insulators was no better than predicting none.", "caveats": ["By our own rule, a cell is partly crystallised if its cations' strongest Bragg peak is over half a perfect crystal's. Glassy ones have 0.15 to 0.4 of it, and some lie between.", "The hybrid's gaps of these glasses can miss those of real films by about 2 eV either way. Silica's is 9.9 eV against a measured 8.9 (Afanas'ev and Stesmans, 2000), and MgO's barriers on GaN are 2.3 eV for holes and 0.1 for electrons, against a measured 1.2 and 2.8 (Supardan and colleagues, 2019)."], "quench_ps": 13.8, "partly_crystallised": true, "strongest_bragg_peak_of_the_cations": 0.506, "barriers_ev": {"electrons": 0.027, "holes": 0.828}, "r2scan_gap_at_one_k_point_ev": 1.231, "largest_force_left_ev_angstrom": 0.371, "structure_from_learned_potential": {"lattice_angstrom": [[9.228, 5.328, 0.0], [-9.228, 5.328, 0.0], [0.0, 0.0, 47.232]], "sites_fractional": [["Si", 0.9954, 0.498, 0.5813], ["Si", 0.1616, 0.8259, 0.5804], ["Si", 0.0007, 0.0026, 0.5813], ["Si", 0.1562, 0.3305, 0.584], ["Si", 0.3315, 0.6656, 0.5804], ["Si", 0.3341, 0.1661, 0.5836], ["Si", 0.5009, 0.5083, 0.5812], ["Si", 0.6731, 0.8369, 0.5803], ["Si", 0.4961, 0.9966, 0.5715], ["Si", 0.6679, 0.3444, 0.5792], ["Si", 0.8341, 0.6707, 0.5806], ["Si", 0.8244, 0.1653, 0.5817], ["C", 0.1642, 0.6633, 0.567], ["C", 0.3283, 0.9974, 0.5674], ["C", 0.1687, 0.169, 0.5686], ["C", 0.3289, 0.4982, 0.5679], ["C", 0.501, 0.832, 0.5666], ["C", 0.4971, 0.3362, 0.568], ["C", 0.6675, 0.669, 0.5665], ["C", 0.8348, 0.0051, 0.5673], ["C", 0.6613, 0.1693, 0.5668], ["C", 0.8345, 0.5039, 0.5664], ["C", 0.0008, 0.8356, 0.567], ["C", 0.9926, 0.3308, 0.5679], ["Si", 0.1655, 0.6652, 0.5271], ["Si", 0.3312, 0.9998, 0.5264], ["Si", 0.1675, 0.1679, 0.5282], ["Si", 0.3318, 0.4987, 0.5278], ["Si", 0.5002, 0.8319, 0.5261], ["Si", 0.4986, 0.3341, 0.5276], ["Si", 0.667, 0.6668, 0.527], ["Si", 0.8347, 0.0015, 0.5274], ["Si", 0.6669, 0.168, 0.5261], ["Si", 0.8338, 0.501, 0.5268], ["Si", 0.9999, 0.8336, 0.5272], ["Si", 0.9993, 0.3327, 0.5277], ["C", 0.1667, 0.5, 0.5137], ["C", 0.3333, 0.8333, 0.5137], ["C", 0.1667, 1.0, 0.5137], ["C", 0.3333, 0.3333, 0.5137], ["C", 0.5, 0.6667, 0.5137], ["C", 0.5, 0.1667, 0.5137], ["C", 0.6667, 0.5, 0.5137], ["C", 0.8333, 0.8333, 0.5137], ["C", 0.6667, 1.0, 0.5137], ["C", 0.8333, 0.3333, 0.5137], ["C", 0.0, 0.6667, 0.5137], ["C", 0.0, 0.1667, 0.5137], ["Si", 0.1667, 0.5, 0.4736], ["Si", 0.3333, 0.8333, 0.4736], ["Si", 0.1667, 1.0, 0.4736], ["Si", 0.3333, 0.3333, 0.4736], ["Si", 0.5, 0.6667, 0.4736], ["Si", 0.5, 0.1667, 0.4736], ["Si", 0.6667, 0.5, 0.4736], ["Si", 0.8333, 0.8333, 0.4736], ["Si", 0.6667, 1.0, 0.4736], ["Si", 0.8333, 0.3333, 0.4736], ["Si", 0.0, 0.6667, 0.4736], ["Si", 0.0, 0.1667, 0.4736], ["C", 0.1667, 0.6667, 0.4602], ["C", 0.3333, 0.0, 0.4602], ["C", 0.1667, 0.1667, 0.4602], ["C", 0.3333, 0.5, 0.4602], ["C", 0.5, 0.8333, 0.4602], ["C", 0.5, 0.3333, 0.4602], ["C", 0.6667, 0.6667, 0.4602], ["C", 0.8333, 0.0, 0.4602], ["C", 0.6667, 0.1667, 0.4602], ["C", 0.8333, 0.5, 0.4602], ["C", 0.0, 0.8333, 0.4602], ["C", 0.0, 0.3333, 0.4602], ["Si", 0.1667, 0.6667, 0.4203], ["Si", 0.3333, 0.0, 0.4203], ["Si", 0.1667, 0.1667, 0.4203], ["Si", 0.3333, 0.5, 0.4203], ["Si", 0.5, 0.8333, 0.4203], ["Si", 0.5, 0.3333, 0.4203], ["Si", 0.6667, 0.6667, 0.4203], ["Si", 0.8333, 0.0, 0.4203], ["Si", 0.6667, 0.1667, 0.4203], ["Si", 0.8333, 0.5, 0.4203], ["Si", 0.0, 0.8333, 0.4203], ["Si", 0.0, 0.3333, 0.4203], ["C", 1.0, 0.5, 0.4071], ["C", 0.1667, 0.8333, 0.4071], ["C", 0.0, 0.0, 0.4071], ["C", 0.1667, 0.3333, 0.4071], ["C", 0.3333, 0.6667, 0.4071], ["C", 0.3333, 0.1667, 0.4071], ["C", 0.5, 0.5, 0.4071], ["C", 0.6667, 0.8333, 0.4071], ["C", 0.5, 1.0, 0.4071], ["C", 0.6667, 0.3333, 0.4071], ["C", 0.8333, 0.6667, 0.4071], ["C", 0.8333, 0.1667, 0.4071], ["Si", 1.0, 0.5, 0.367], ["Si", 0.1667, 0.8333, 0.367], ["Si", 0.0, 0.0, 0.367], ["Si", 0.1667, 0.3333, 0.367], ["Si", 0.3333, 0.6667, 0.367], ["Si", 0.3333, 0.1667, 0.367], ["Si", 0.5, 0.5, 0.367], ["Si", 0.6667, 0.8333, 0.367], ["Si", 0.5, 1.0, 0.367], ["Si", 0.6667, 0.3333, 0.367], ["Si", 0.8333, 0.6667, 0.367], ["Si", 0.8333, 0.1667, 0.367], ["C", 0.1667, 0.6667, 0.3536], ["C", 0.3333, 0.0, 0.3536], ["C", 0.1667, 0.1667, 0.3536], ["C", 0.3333, 0.5, 0.3536], ["C", 0.5, 0.8333, 0.3536], ["C", 0.5, 0.3333, 0.3536], ["C", 0.6667, 0.6667, 0.3536], ["C", 0.8333, 0.0, 0.3536], ["C", 0.6667, 0.1667, 0.3536], ["C", 0.8333, 0.5, 0.3536], ["C", 0.0, 0.8333, 0.3536], ["C", 0.0, 0.3333, 0.3536], ["H", 0.1667, 0.6667, 0.331], ["H", 0.3333, 0.0, 0.331], ["H", 0.1667, 0.1667, 0.331], ["H", 0.3333, 0.5, 0.331], ["H", 0.5, 0.8333, 0.331], ["H", 0.5, 0.3333, 0.331], ["H", 0.6667, 0.6667, 0.331], ["H", 0.8333, 0.0, 0.331], ["H", 0.6667, 0.1667, 0.331], ["H", 0.8333, 0.5, 0.331], ["H", 0.0, 0.8333, 0.331], ["H", 0.0, 0.3333, 0.331], ["Si", 0.0035, 0.5059, 0.9995], ["Si", 0.1678, 0.8363, 0.0036], ["Si", 0.0007, 0.0036, 0.9996], ["Si", 0.1657, 0.3316, 0.9993], ["Si", 0.3357, 0.6723, 0.0004], ["Si", 0.3312, 0.1663, 0.9981], ["Si", 0.4979, 0.4998, 0.9985], ["Si", 0.6675, 0.837, 0.0009], ["Si", 0.5, 0.0033, 0.999], ["Si", 0.6704, 0.3366, 0.9995], ["Si", 0.8366, 0.6708, 0.9974], ["Si", 0.83, 0.1663, 0.9983], ["C", 0.1679, 0.6686, 0.0143], ["C", 0.335, 0.0034, 0.0133], ["C", 0.1674, 0.1679, 0.0133], ["C", 0.332, 0.5009, 0.0128], ["C", 0.5015, 0.8378, 0.0137], ["C", 0.5, 0.3334, 0.0122], ["C", 0.6671, 0.6678, 0.0126], ["C", 0.8345, 0.0034, 0.0131], ["C", 0.6669, 0.1685, 0.0131], ["C", 0.8358, 0.5042, 0.0128], ["C", 0.9995, 0.8365, 0.0134], ["C", 0.9989, 0.3344, 0.012], ["Si", 0.1666, 0.6667, 0.0539], ["Si", 0.3338, 0.0009, 0.0534], ["Si", 0.1671, 0.1671, 0.053], ["Si", 0.3332, 0.4999, 0.0528], ["Si", 0.5003, 0.8342, 0.0533], ["Si", 0.4999, 0.3333, 0.0525], ["Si", 0.6667, 0.6664, 0.0526], ["Si", 0.8337, 0.001, 0.0531], ["Si", 0.6669, 0.167, 0.0529], ["Si", 0.8335, 0.5009, 0.0527], ["Si", 0.9997, 0.8337, 0.0534], ["Si", 0.9994, 0.3332, 0.0526], ["C", 0.1667, 0.5, 0.0665], ["C", 0.3333, 0.8333, 0.0665], ["C", 0.1667, 1.0, 0.0665], ["C", 0.3333, 0.3333, 0.0665], ["C", 0.5, 0.6667, 0.0665], ["C", 0.5, 0.1667, 0.0665], ["C", 0.6667, 0.5, 0.0665], ["C", 0.8333, 0.8333, 0.0665], ["C", 0.6667, 1.0, 0.0665], ["C", 0.8333, 0.3333, 0.0665], ["C", 0.0, 0.6667, 0.0665], ["C", 0.0, 0.1667, 0.0665], ["Si", 0.1667, 0.5, 0.1066], ["Si", 0.3333, 0.8333, 0.1066], ["Si", 0.1667, 1.0, 0.1066], ["Si", 0.3333, 0.3333, 0.1066], ["Si", 0.5, 0.6667, 0.1066], ["Si", 0.5, 0.1667, 0.1066], ["Si", 0.6667, 0.5, 0.1066], ["Si", 0.8333, 0.8333, 0.1066], ["Si", 0.6667, 1.0, 0.1066], ["Si", 0.8333, 0.3333, 0.1066], ["Si", 0.0, 0.6667, 0.1066], ["Si", 0.0, 0.1667, 0.1066], ["C", 0.1667, 0.6667, 0.12], ["C", 0.3333, 0.0, 0.12], ["C", 0.1667, 0.1667, 0.12], ["C", 0.3333, 0.5, 0.12], ["C", 0.5, 0.8333, 0.12], ["C", 0.5, 0.3333, 0.12], ["C", 0.6667, 0.6667, 0.12], ["C", 0.8333, 0.0, 0.12], ["C", 0.6667, 0.1667, 0.12], ["C", 0.8333, 0.5, 0.12], ["C", 0.0, 0.8333, 0.12], ["C", 0.0, 0.3333, 0.12], ["Si", 0.1667, 0.6667, 0.1599], ["Si", 0.3333, 0.0, 0.1599], ["Si", 0.1667, 0.1667, 0.1599], ["Si", 0.3333, 0.5, 0.1599], ["Si", 0.5, 0.8333, 0.1599], ["Si", 0.5, 0.3333, 0.1599], ["Si", 0.6667, 0.6667, 0.1599], ["Si", 0.8333, 0.0, 0.1599], ["Si", 0.6667, 0.1667, 0.1599], ["Si", 0.8333, 0.5, 0.1599], ["Si", 0.0, 0.8333, 0.1599], ["Si", 0.0, 0.3333, 0.1599], ["C", 1.0, 0.5, 0.1731], ["C", 0.1667, 0.8333, 0.1731], ["C", 0.0, 0.0, 0.1731], ["C", 0.1667, 0.3333, 0.1731], ["C", 0.3333, 0.6667, 0.1731], ["C", 0.3333, 0.1667, 0.1731], ["C", 0.5, 0.5, 0.1731], ["C", 0.6667, 0.8333, 0.1731], ["C", 0.5, 1.0, 0.1731], ["C", 0.6667, 0.3333, 0.1731], ["C", 0.8333, 0.6667, 0.1731], ["C", 0.8333, 0.1667, 0.1731], ["Si", 1.0, 0.5, 0.2132], ["Si", 0.1667, 0.8333, 0.2132], ["Si", 0.0, 0.0, 0.2132], ["Si", 0.1667, 0.3333, 0.2132], ["Si", 0.3333, 0.6667, 0.2132], ["Si", 0.3333, 0.1667, 0.2132], ["Si", 0.5, 0.5, 0.2132], ["Si", 0.6667, 0.8333, 0.2132], ["Si", 0.5, 1.0, 0.2132], ["Si", 0.6667, 0.3333, 0.2132], ["Si", 0.8333, 0.6667, 0.2132], ["Si", 0.8333, 0.1667, 0.2132], ["C", 0.1667, 0.6667, 0.2266], ["C", 0.3333, 0.0, 0.2266], ["C", 0.1667, 0.1667, 0.2266], ["C", 0.3333, 0.5, 0.2266], ["C", 0.5, 0.8333, 0.2266], ["C", 0.5, 0.3333, 0.2266], ["C", 0.6667, 0.6667, 0.2266], ["C", 0.8333, 0.0, 0.2266], ["C", 0.6667, 0.1667, 0.2266], ["C", 0.8333, 0.5, 0.2266], ["C", 0.0, 0.8333, 0.2266], ["C", 0.0, 0.3333, 0.2266], ["H", 0.1667, 0.6667, 0.2492], ["H", 0.3333, 0.0, 0.2492], ["H", 0.1667, 0.1667, 0.2492], ["H", 0.3333, 0.5, 0.2492], ["H", 0.5, 0.8333, 0.2492], ["H", 0.5, 0.3333, 0.2492], ["H", 0.6667, 0.6667, 0.2492], ["H", 0.8333, 0.0, 0.2492], ["H", 0.6667, 0.1667, 0.2492], ["H", 0.8333, 0.5, 0.2492], ["H", 0.0, 0.8333, 0.2492], ["H", 0.0, 0.3333, 0.2492], ["Y", 0.9443, 0.2789, 0.648], ["O", 0.5508, 0.1252, 0.8241], ["O", 0.4975, 0.0064, 0.965], ["N", 0.2228, 0.7148, 0.9064], ["N", 0.8651, 0.7333, 0.8666], ["N", 0.3196, 0.1562, 0.9618], ["N", 0.5929, 0.2166, 0.6701], ["Y", 0.4169, 0.2563, 0.8286], ["Y", 0.1188, 0.942, 0.6426], ["Y", 0.9433, 0.8542, 0.7662], ["Y", 0.2052, 0.6769, 0.7594], ["N", 0.5671, 0.7389, 0.8505], ["Zr", 0.5113, 0.3129, 0.6975], ["O", 0.938, 0.5686, 0.9097], ["N", 0.1355, 0.3233, 0.6199], ["N", 0.5546, 0.7402, 0.9107], ["O", 0.004, 0.9984, 0.6156], ["Zr", 0.663, 0.6693, 0.944], ["O", 0.5197, 0.9977, 0.8906], ["Y", 0.7702, 0.7538, 0.6999], ["Zr", 0.7803, 0.5184, 0.8806], ["O", 0.4416, 0.8244, 0.7884], ["O", 0.8392, 0.6713, 0.6145], ["N", 0.9984, 0.9451, 0.7222], ["Y", 0.5576, 0.7448, 0.7586], ["O", 0.6743, 0.3726, 0.7262], ["O", 0.0161, 0.5221, 0.9649], ["Y", 0.071, 0.7454, 0.9403], ["O", 0.6798, 0.8415, 0.6138], ["N", 0.8484, 0.6863, 0.9616], ["O", 0.3161, 0.5545, 0.6677], ["O", 0.8874, 0.4235, 0.8608], ["O", 0.3296, 0.6797, 0.9666], ["O", 0.9895, 0.4978, 0.6161], ["O", 0.8879, 0.1998, 0.6934], ["O", 0.2541, 0.8372, 0.6752], ["O", 0.215, 0.0404, 0.8384], ["Zr", 0.1631, 0.1382, 0.9375], ["Y", 0.7135, 0.0963, 0.7915], ["Y", 0.4665, 0.5196, 0.8821], ["O", 0.1265, 0.3675, 0.7316], ["O", 0.8301, 0.241, 0.7571], ["Zr", 0.3042, 0.4684, 0.7084], ["O", 0.8432, 0.1227, 0.8293], ["Y", 0.1177, 0.8626, 0.8706], ["O", 0.6347, 0.5247, 0.6784], ["O", 0.639, 0.5276, 0.9101], ["O", 0.2535, 0.3218, 0.822], ["O", 0.674, 0.3491, 0.614], ["Y", 0.7151, 0.172, 0.8666], ["Y", 0.1006, 0.8114, 0.7077], ["O", 0.9634, 0.4774, 0.6707], ["Y", 0.3519, 0.629, 0.8233], ["Y", 0.5158, 0.3148, 0.9348], ["O", 0.6826, 0.3393, 0.9649], ["Y", 0.8632, 0.3491, 0.9359], ["O", 0.2812, 0.5413, 0.8691], ["O", 0.6681, 0.8432, 0.9661], ["N", 0.2599, 0.7714, 0.8456], ["O", 0.3659, 0.6686, 0.7306], ["Y", 0.2775, 0.5127, 0.9376], ["O", 0.5172, 0.5762, 0.7924], ["N", 0.3499, 0.1516, 0.6204], ["Y", 0.491, 0.9717, 0.6896], ["O", 0.5898, 0.4539, 0.8511], ["Zr", 0.0896, 0.5285, 0.8826], ["O", 0.8164, 0.1608, 0.9634], ["Zr", 0.4018, 0.7921, 0.8814], ["O", 0.9462, 0.7585, 0.6719], ["N", 0.4185, 0.408, 0.7354], ["O", 0.7974, 0.0746, 0.8981], ["Zr", 0.5476, 0.1425, 0.6315], ["O", 0.1195, 0.9535, 0.913], ["Y", 0.3316, 0.933, 0.8106], ["O", 0.6812, 0.2991, 0.9033], ["O", 0.3157, 0.3002, 0.6842], ["O", 0.1643, 0.8142, 0.6151], ["O", 0.5073, 0.9451, 0.6453], ["O", 0.0066, 0.0113, 0.9652], ["Y", 0.7016, 0.6789, 0.8263], ["O", 0.0642, 0.3913, 0.9124], ["Y", 0.9354, 0.1249, 0.7333], ["Y", 0.2577, 0.3716, 0.7755], ["O", 0.7833, 0.1609, 0.6157], ["O", 0.1969, 0.5249, 0.7893], ["O", 0.3236, 0.3276, 0.9125], ["O", 0.3872, 0.0857, 0.7137], ["O", 0.1624, 0.3204, 0.9644], ["Y", 0.5301, 0.7391, 0.6452], ["O", 0.0227, 0.6118, 0.7307], ["O", 0.506, 0.5258, 0.6158], ["O", 0.4218, 0.2459, 0.7832], ["O", 0.0881, 0.1323, 0.774], ["N", 0.185, 0.8811, 0.7685], ["Y", 0.7506, 0.865, 0.8812], ["O", 0.6195, 0.8282, 0.6896], ["N", 0.4945, 0.5002, 0.9622], ["O", 0.8931, 0.8701, 0.8099], ["Y", 0.801, 0.5269, 0.648], ["Y", 0.5995, 0.4479, 0.761], ["Y", 0.1754, 0.6407, 0.6463], ["O", 0.7324, 0.6812, 0.7467], ["Y", 0.2679, 0.0981, 0.7494], ["O", 0.7533, 0.9524, 0.7624], ["Y", 0.3323, 0.3573, 0.64], ["Y", 0.6257, 0.9751, 0.9346], ["O", 0.3412, 0.678, 0.6147], ["Y", 0.0381, 0.1015, 0.8204], ["Y", 0.8849, 0.3843, 0.717]]}, "structure_after_r2scan": {"lattice_angstrom": [[9.228, 5.328, 0.0], [-9.228, 5.328, 0.0], [0.0, 0.0, 47.232]], "sites_fractional": [["Si", 0.9947, 0.4958, 0.5807], ["Si", 0.1615, 0.8248, 0.5805], ["Si", 0.0013, 0.0014, 0.5815], ["Si", 0.1593, 0.3302, 0.584], ["Si", 0.3317, 0.6648, 0.5796], ["Si", 0.3363, 0.1646, 0.5847], ["Si", 0.5002, 0.5058, 0.5809], ["Si", 0.6741, 0.836, 0.5797], ["Si", 0.4966, 0.9952, 0.5713], ["Si", 0.6666, 0.3408, 0.5785], ["Si", 0.8343, 0.6686, 0.5807], ["Si", 0.8232, 0.1618, 0.5812], ["C", 0.1639, 0.6623, 0.5669], ["C", 0.3289, 0.9959, 0.5679], ["C", 0.1698, 0.1676, 0.5691], ["C", 0.3295, 0.4977, 0.5676], ["C", 0.5015, 0.8311, 0.5662], ["C", 0.4968, 0.3344, 0.5679], ["C", 0.6676, 0.6673, 0.5666], ["C", 0.8357, 0.0036, 0.567], ["C", 0.6616, 0.1672, 0.5662], ["C", 0.8339, 0.502, 0.5662], ["C", 0.0009, 0.8346, 0.5671], ["C", 0.9932, 0.3286, 0.5681], ["Si", 0.1651, 0.6648, 0.5271], ["Si", 0.3314, 0.9997, 0.5264], ["Si", 0.1681, 0.1678, 0.5285], ["Si", 0.3317, 0.4984, 0.5277], ["Si", 0.5004, 0.832, 0.5259], ["Si", 0.4982, 0.3338, 0.5276], ["Si", 0.6671, 0.6665, 0.5271], ["Si", 0.8351, 0.0013, 0.5272], ["Si", 0.6667, 0.1674, 0.5258], ["Si", 0.8336, 0.501, 0.5268], ["Si", 0.9998, 0.8332, 0.5274], ["Si", 0.9993, 0.332, 0.5278], ["C", 0.1667, 0.5, 0.5137], ["C", 0.3333, 0.8333, 0.5137], ["C", 0.1667, 1.0, 0.5137], ["C", 0.3333, 0.3333, 0.5137], ["C", 0.5, 0.6667, 0.5137], ["C", 0.5, 0.1667, 0.5137], ["C", 0.6667, 0.5, 0.5137], ["C", 0.8333, 0.8333, 0.5137], ["C", 0.6667, 1.0, 0.5137], ["C", 0.8333, 0.3333, 0.5137], ["C", 0.0, 0.6667, 0.5137], ["C", 0.0, 0.1667, 0.5137], ["Si", 0.1667, 0.5, 0.4736], ["Si", 0.3333, 0.8333, 0.4736], ["Si", 0.1667, 1.0, 0.4736], ["Si", 0.3333, 0.3333, 0.4736], ["Si", 0.5, 0.6667, 0.4736], ["Si", 0.5, 0.1667, 0.4736], ["Si", 0.6667, 0.5, 0.4736], ["Si", 0.8333, 0.8333, 0.4736], ["Si", 0.6667, 1.0, 0.4736], ["Si", 0.8333, 0.3333, 0.4736], ["Si", 0.0, 0.6667, 0.4736], ["Si", 0.0, 0.1667, 0.4736], ["C", 0.1667, 0.6667, 0.4602], ["C", 0.3333, 0.0, 0.4602], ["C", 0.1667, 0.1667, 0.4602], ["C", 0.3333, 0.5, 0.4602], ["C", 0.5, 0.8333, 0.4602], ["C", 0.5, 0.3333, 0.4602], ["C", 0.6667, 0.6667, 0.4602], ["C", 0.8333, 0.0, 0.4602], ["C", 0.6667, 0.1667, 0.4602], ["C", 0.8333, 0.5, 0.4602], ["C", 0.0, 0.8333, 0.4602], ["C", 0.0, 0.3333, 0.4602], ["Si", 0.1667, 0.6667, 0.4203], ["Si", 0.3333, 0.0, 0.4203], ["Si", 0.1667, 0.1667, 0.4203], ["Si", 0.3333, 0.5, 0.4203], ["Si", 0.5, 0.8333, 0.4203], ["Si", 0.5, 0.3333, 0.4203], ["Si", 0.6667, 0.6667, 0.4203], ["Si", 0.8333, 0.0, 0.4203], ["Si", 0.6667, 0.1667, 0.4203], ["Si", 0.8333, 0.5, 0.4203], ["Si", 0.0, 0.8333, 0.4203], ["Si", 0.0, 0.3333, 0.4203], ["C", 1.0, 0.5, 0.4071], ["C", 0.1667, 0.8333, 0.4071], ["C", 0.0, 0.0, 0.4071], ["C", 0.1667, 0.3333, 0.4071], ["C", 0.3333, 0.6667, 0.4071], ["C", 0.3333, 0.1667, 0.4071], ["C", 0.5, 0.5, 0.4071], ["C", 0.6667, 0.8333, 0.4071], ["C", 0.5, 1.0, 0.4071], ["C", 0.6667, 0.3333, 0.4071], ["C", 0.8333, 0.6667, 0.4071], ["C", 0.8333, 0.1667, 0.4071], ["Si", 1.0, 0.5, 0.367], ["Si", 0.1667, 0.8333, 0.367], ["Si", 0.0, 0.0, 0.367], ["Si", 0.1667, 0.3333, 0.367], ["Si", 0.3333, 0.6667, 0.367], ["Si", 0.3333, 0.1667, 0.367], ["Si", 0.5, 0.5, 0.367], ["Si", 0.6667, 0.8333, 0.367], ["Si", 0.5, 1.0, 0.367], ["Si", 0.6667, 0.3333, 0.367], ["Si", 0.8333, 0.6667, 0.367], ["Si", 0.8333, 0.1667, 0.367], ["C", 0.1667, 0.6667, 0.3536], ["C", 0.3333, 0.0, 0.3536], ["C", 0.1667, 0.1667, 0.3536], ["C", 0.3333, 0.5, 0.3536], ["C", 0.5, 0.8333, 0.3536], ["C", 0.5, 0.3333, 0.3536], ["C", 0.6667, 0.6667, 0.3536], ["C", 0.8333, 0.0, 0.3536], ["C", 0.6667, 0.1667, 0.3536], ["C", 0.8333, 0.5, 0.3536], ["C", 0.0, 0.8333, 0.3536], ["C", 0.0, 0.3333, 0.3536], ["H", 0.1667, 0.6667, 0.331], ["H", 0.3333, 0.0, 0.331], ["H", 0.1667, 0.1667, 0.331], ["H", 0.3333, 0.5, 0.331], ["H", 0.5, 0.8333, 0.331], ["H", 0.5, 0.3333, 0.331], ["H", 0.6667, 0.6667, 0.331], ["H", 0.8333, 0.0, 0.331], ["H", 0.6667, 0.1667, 0.331], ["H", 0.8333, 0.5, 0.331], ["H", 0.0, 0.8333, 0.331], ["H", 0.0, 0.3333, 0.331], ["Si", 0.001, 0.5029, 0.9999], ["Si", 0.1687, 0.8357, 0.0088], ["Si", 0.0009, 0.0033, 0.9995], ["Si", 0.1655, 0.3294, 0.9995], ["Si", 0.3356, 0.6697, 0.9998], ["Si", 0.3312, 0.1646, 0.9982], ["Si", 0.498, 0.4968, 0.9988], ["Si", 0.6675, 0.8344, 0.0007], ["Si", 0.5019, 0.0007, 0.9987], ["Si", 0.6708, 0.334, 0.9999], ["Si", 0.8365, 0.6673, 0.9976], ["Si", 0.8295, 0.163, 0.9987], ["C", 0.1679, 0.6675, 0.014], ["C", 0.3364, 0.0019, 0.0133], ["C", 0.1675, 0.1661, 0.0135], ["C", 0.3319, 0.4994, 0.0127], ["C", 0.5009, 0.8347, 0.0133], ["C", 0.5002, 0.331, 0.0123], ["C", 0.6675, 0.6659, 0.0125], ["C", 0.8343, 0.0005, 0.0132], ["C", 0.6666, 0.1661, 0.0132], ["C", 0.8353, 0.5021, 0.0131], ["C", 0.0004, 0.8351, 0.0131], ["C", 0.9989, 0.3327, 0.0119], ["Si", 0.1667, 0.666, 0.0543], ["Si", 0.3349, 0.0014, 0.054], ["Si", 0.1671, 0.1671, 0.0531], ["Si", 0.3335, 0.4998, 0.0527], ["Si", 0.5006, 0.8336, 0.0531], ["Si", 0.4997, 0.333, 0.0525], ["Si", 0.6666, 0.6657, 0.0526], ["Si", 0.8337, 0.0008, 0.053], ["Si", 0.6669, 0.1662, 0.0529], ["Si", 0.8329, 0.5, 0.0529], ["Si", 0.9991, 0.8334, 0.0539], ["Si", 0.9989, 0.3325, 0.0525], ["C", 0.1667, 0.5, 0.0665], ["C", 0.3333, 0.8333, 0.0665], ["C", 0.1667, 1.0, 0.0665], ["C", 0.3333, 0.3333, 0.0665], ["C", 0.5, 0.6667, 0.0665], ["C", 0.5, 0.1667, 0.0665], ["C", 0.6667, 0.5, 0.0665], ["C", 0.8333, 0.8333, 0.0665], ["C", 0.6667, 1.0, 0.0665], ["C", 0.8333, 0.3333, 0.0665], ["C", 0.0, 0.6667, 0.0665], ["C", 0.0, 0.1667, 0.0665], ["Si", 0.1667, 0.5, 0.1066], ["Si", 0.3333, 0.8333, 0.1066], ["Si", 0.1667, 1.0, 0.1066], ["Si", 0.3333, 0.3333, 0.1066], ["Si", 0.5, 0.6667, 0.1066], ["Si", 0.5, 0.1667, 0.1066], ["Si", 0.6667, 0.5, 0.1066], ["Si", 0.8333, 0.8333, 0.1066], ["Si", 0.6667, 1.0, 0.1066], ["Si", 0.8333, 0.3333, 0.1066], ["Si", 0.0, 0.6667, 0.1066], ["Si", 0.0, 0.1667, 0.1066], ["C", 0.1667, 0.6667, 0.12], ["C", 0.3333, 0.0, 0.12], ["C", 0.1667, 0.1667, 0.12], ["C", 0.3333, 0.5, 0.12], ["C", 0.5, 0.8333, 0.12], ["C", 0.5, 0.3333, 0.12], ["C", 0.6667, 0.6667, 0.12], ["C", 0.8333, 0.0, 0.12], ["C", 0.6667, 0.1667, 0.12], ["C", 0.8333, 0.5, 0.12], ["C", 0.0, 0.8333, 0.12], ["C", 0.0, 0.3333, 0.12], ["Si", 0.1667, 0.6667, 0.1599], ["Si", 0.3333, 0.0, 0.1599], ["Si", 0.1667, 0.1667, 0.1599], ["Si", 0.3333, 0.5, 0.1599], ["Si", 0.5, 0.8333, 0.1599], ["Si", 0.5, 0.3333, 0.1599], ["Si", 0.6667, 0.6667, 0.1599], ["Si", 0.8333, 0.0, 0.1599], ["Si", 0.6667, 0.1667, 0.1599], ["Si", 0.8333, 0.5, 0.1599], ["Si", 0.0, 0.8333, 0.1599], ["Si", 0.0, 0.3333, 0.1599], ["C", 1.0, 0.5, 0.1731], ["C", 0.1667, 0.8333, 0.1731], ["C", 0.0, 0.0, 0.1731], ["C", 0.1667, 0.3333, 0.1731], ["C", 0.3333, 0.6667, 0.1731], ["C", 0.3333, 0.1667, 0.1731], ["C", 0.5, 0.5, 0.1731], ["C", 0.6667, 0.8333, 0.1731], ["C", 0.5, 1.0, 0.1731], ["C", 0.6667, 0.3333, 0.1731], ["C", 0.8333, 0.6667, 0.1731], ["C", 0.8333, 0.1667, 0.1731], ["Si", 1.0, 0.5, 0.2132], ["Si", 0.1667, 0.8333, 0.2132], ["Si", 0.0, 0.0, 0.2132], ["Si", 0.1667, 0.3333, 0.2132], ["Si", 0.3333, 0.6667, 0.2132], ["Si", 0.3333, 0.1667, 0.2132], ["Si", 0.5, 0.5, 0.2132], ["Si", 0.6667, 0.8333, 0.2132], ["Si", 0.5, 1.0, 0.2132], ["Si", 0.6667, 0.3333, 0.2132], ["Si", 0.8333, 0.6667, 0.2132], ["Si", 0.8333, 0.1667, 0.2132], ["C", 0.1667, 0.6667, 0.2266], ["C", 0.3333, 0.0, 0.2266], ["C", 0.1667, 0.1667, 0.2266], ["C", 0.3333, 0.5, 0.2266], ["C", 0.5, 0.8333, 0.2266], ["C", 0.5, 0.3333, 0.2266], ["C", 0.6667, 0.6667, 0.2266], ["C", 0.8333, 0.0, 0.2266], ["C", 0.6667, 0.1667, 0.2266], ["C", 0.8333, 0.5, 0.2266], ["C", 0.0, 0.8333, 0.2266], ["C", 0.0, 0.3333, 0.2266], ["H", 0.1667, 0.6667, 0.2492], ["H", 0.3333, 0.0, 0.2492], ["H", 0.1667, 0.1667, 0.2492], ["H", 0.3333, 0.5, 0.2492], ["H", 0.5, 0.8333, 0.2492], ["H", 0.5, 0.3333, 0.2492], ["H", 0.6667, 0.6667, 0.2492], ["H", 0.8333, 0.0, 0.2492], ["H", 0.6667, 0.1667, 0.2492], ["H", 0.8333, 0.5, 0.2492], ["H", 0.0, 0.8333, 0.2492], ["H", 0.0, 0.3333, 0.2492], ["Y", 0.9496, 0.2771, 0.6463], ["O", 0.5739, 0.1377, 0.8237], ["O", 0.4988, 0.0021, 0.9646], ["N", 0.2129, 0.7296, 0.9005], ["N", 0.8831, 0.7214, 0.869], ["N", 0.3211, 0.1491, 0.9621], ["N", 0.6372, 0.2478, 0.6679], ["Y", 0.4447, 0.2594, 0.8253], ["Y", 0.0973, 0.9206, 0.6438], ["Y", 0.9529, 0.8694, 0.7673], ["Y", 0.1935, 0.6598, 0.7577], ["N", 0.583, 0.7265, 0.8522], ["Zr", 0.5214, 0.2976, 0.6951], ["O", 0.9368, 0.5482, 0.9116], ["N", 0.1455, 0.3273, 0.6201], ["N", 0.5534, 0.7271, 0.9119], ["O", 0.0047, 0.9984, 0.6158], ["Zr", 0.6635, 0.6615, 0.9445], ["O", 0.5317, 0.9882, 0.8892], ["Y", 0.7247, 0.7022, 0.6998], ["Zr", 0.7846, 0.5053, 0.8811], ["O", 0.5155, 0.8805, 0.7871], ["O", 0.8429, 0.6698, 0.6147], ["N", 0.0581, 0.9692, 0.7245], ["Y", 0.5553, 0.7417, 0.7591], ["O", 0.6751, 0.3713, 0.7243], ["O", 0.0145, 0.5235, 0.9655], ["Y", 0.0631, 0.7307, 0.9381], ["O", 0.682, 0.8453, 0.6133], ["N", 0.8523, 0.6852, 0.9618], ["O", 0.3186, 0.5587, 0.6667], ["O", 0.8971, 0.4144, 0.8614], ["O", 0.3228, 0.6718, 0.9658], ["O", 0.9875, 0.4923, 0.6155], ["O", 0.9267, 0.2051, 0.6908], ["O", 0.2192, 0.8148, 0.6765], ["O", 0.2461, 0.0514, 0.8378], ["Zr", 0.1649, 0.132, 0.9376], ["Y", 0.7356, 0.0841, 0.789], ["Y", 0.4747, 0.507, 0.8822], ["O", 0.1641, 0.3676, 0.7335], ["O", 0.8424, 0.2247, 0.7523], ["Zr", 0.3262, 0.4878, 0.7074], ["O", 0.8632, 0.1239, 0.8289], ["Y", 0.1376, 0.8656, 0.8703], ["O", 0.6161, 0.5075, 0.6739], ["O", 0.6452, 0.5181, 0.911], ["O", 0.2867, 0.346, 0.8221], ["O", 0.6715, 0.3404, 0.6129], ["Y", 0.7276, 0.1624, 0.8649], ["Y", 0.0535, 0.7666, 0.7079], ["O", 0.9656, 0.4765, 0.6698], ["Y", 0.3702, 0.6061, 0.8256], ["Y", 0.5195, 0.3021, 0.935], ["O", 0.6856, 0.3364, 0.9653], ["Y", 0.8684, 0.3419, 0.9369], ["O", 0.2881, 0.5342, 0.8728], ["O", 0.6676, 0.837, 0.9659], ["N", 0.2941, 0.7644, 0.8421], ["O", 0.3644, 0.711, 0.7262], ["Y", 0.2926, 0.5028, 0.938], ["O", 0.5737, 0.5931, 0.7928], ["N", 0.3564, 0.151, 0.6216], ["Y", 0.445, 0.9042, 0.694], ["O", 0.6048, 0.4469, 0.8518], ["Zr", 0.0927, 0.5213, 0.8836], ["O", 0.8158, 0.1531, 0.9639], ["Zr", 0.4085, 0.784, 0.8801], ["O", 0.9135, 0.7418, 0.6728], ["N", 0.4804, 0.5076, 0.7347], ["O", 0.8063, 0.0614, 0.898], ["Zr", 0.5554, 0.1363, 0.6332], ["O", 0.1174, 0.9529, 0.9121], ["Y", 0.3633, 0.9311, 0.8096], ["O", 0.6875, 0.2841, 0.9044], ["O", 0.3298, 0.308, 0.6876], ["O", 0.1611, 0.8113, 0.6152], ["O", 0.494, 0.9341, 0.649], ["O", 0.0068, 0.0089, 0.9652], ["Y", 0.7316, 0.6831, 0.8277], ["O", 0.0762, 0.3928, 0.9144], ["Y", 0.9711, 0.132, 0.7309], ["Y", 0.2894, 0.3698, 0.7732], ["O", 0.7793, 0.1539, 0.6152], ["O", 0.2897, 0.5667, 0.7833], ["O", 0.3292, 0.3188, 0.9131], ["O", 0.4181, 0.0851, 0.7124], ["O", 0.1646, 0.316, 0.9647], ["Y", 0.5287, 0.7335, 0.6434], ["O", 0.008, 0.5726, 0.7313], ["O", 0.5018, 0.5212, 0.6156], ["O", 0.4348, 0.2651, 0.7781], ["O", 0.1065, 0.136, 0.776], ["N", 0.201, 0.8671, 0.7702], ["Y", 0.7618, 0.8515, 0.8836], ["O", 0.6025, 0.8019, 0.6891], ["N", 0.4943, 0.4939, 0.9625], ["O", 0.9233, 0.8797, 0.8132], ["Y", 0.7932, 0.5103, 0.6463], ["Y", 0.6312, 0.4697, 0.7595], ["Y", 0.1726, 0.6345, 0.6448], ["O", 0.7904, 0.6833, 0.7435], ["Y", 0.2746, 0.0698, 0.7473], ["O", 0.7808, 0.9377, 0.7602], ["Y", 0.3376, 0.352, 0.6414], ["Y", 0.6288, 0.9704, 0.9341], ["O", 0.3429, 0.6803, 0.6138], ["Y", 0.0655, 0.1123, 0.8216], ["Y", 0.8704, 0.359, 0.7131]]}, "definitions": "The barrier for holes is the channel's valence edge less the insulator's, and that for electrons is the insulator's conduction edge less the channel's. By our own rule, the glass's valence edge passes over one filled level for every 20 anions, which in oxides usually puts it 0.2 to 0.7 eV under the highest, and with nitrogen can put it further. Its conduction edge passes over up to as many empty levels that are spread over fewer than ten atoms.", "run_times": ["r²SCAN and HSE06 on the channel's crystal (8 atoms): 8 s on 16 vCPUs (Intel Xeon).", "melt, quench and vibrations of the glass with PET-MAD, 6 runs (98 atoms): 1,208 to 3,097 s each on 4 vCPUs (AMD EPYC).", "r²SCAN relaxation of the glass in the DFT code, 6 runs (98 atoms): 235 to 694 s each on 16 vCPUs (Intel Xeon).", "levels of the glass in the DFT code, once with HSE06 and twice with dielectric-dependent PBE0, 6 runs (98 atoms): 285 to 454 s each on 16 vCPUs (AMD EPYC, Intel Xeon).", "melt and quench of the insulator on the channel with PET-MAD, 10 runs (277 atoms): 900 to 1,096 s each on 16 vCPUs (AMD EPYC, Intel Xeon).", "r²SCAN relaxation of the stack in the DFT code, 10 runs (373 atoms): 287 to 965 s each on 16 vCPUs (Intel Xeon)."]}